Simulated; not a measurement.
{"formula": "LaRhSn", "space_group": "C2/m", "property": "relaxed structure and formation energy", "method": {"name": "r²SCAN", "program": "dft", "known_error": "On alloys and other crystals with few anions or none in our tests, it missed measured formation enthalpies by 0.05 eV per atom and volumes by 1.5% on average. Its competing phases and elements may have used any of our builds. Put on one zero, their energies agreed within 0.13 meV per atom in nine of ten, but about one magnetic run in fifty ended in another state."}, "notes": ["A learned potential took the relaxation's first steps, and DFT finished it. No distortion of lower symmetry was looked for, except any that an order of spins or orbitals brings, so the crystal may be unstable against one.", "The values with spin–orbit coupling rest on a further run, with no atom moved. All the others leave it out.", "The hull is built from a list of measured and predicted phases of these elements, in the same method. Most of those were relaxed by a learned potential and then loosely by DFT, which in a few left the potential's cell as it was.", "In our tests the cohesive energies of 22 transition metals missed by 0.4 eV per atom on average, and a compound carries its elements' errors in proportion.", "The states at the Fermi level are averaged over about 0.1 eV.", "The formation energy is relative to double hcp La, fcc Rh and grey Sn.", "r²SCAN puts grey tin, the reference for Sn, about 0.1 eV per atom too far below white tin, the metal (against the real difference in Mehl et al., arXiv:2010.07168). So a metal's formation energy can be about 0.1 eV too high for each Sn atom, as our fit to measured intermetallics also finds, with a wide scatter. That changes its energy above the hull only where elemental Sn is a competing phase."], "structure": {"cell": {"a": 11.93, "b": 4.749, "c": 5.291, "beta": 101.69}, "sites": [["La", "4i", 0.1288, 0, 0.3211], ["Rh", "4i", 0.1945, 0, 0.8458], ["Sn", "4i", 0.4086, 0, 0.1812]], "relaxed_in": "r²SCAN", "before_relaxation": {"source": "a calculated one from the Alexandria database", "space_group": "C2/m", "cell": {"a": 11.902, "b": 4.763, "c": 5.323, "beta": 101.6}, "sites": [["La", "4i", 0.1286, 0, 0.3171], ["Rh", "4i", 0.1951, 0, 0.8451], ["Sn", "4i", 0.4109, 0, 0.1904]]}}, "values": {"formation_energy_eV_per_atom": -0.937, "energy_above_hull_meV_per_atom": 0, "cohesive_energy_eV_per_atom": 5.15, "band_gap_eV": 0.0, "states_at_fermi_level_per_eV_per_atom": 0.33, "unenhanced_sommerfeld_coefficient_mJ_per_K2_per_mol_of_atoms": 0.79, "density_g_per_cm3": 8.16, "volume_Å3_per_atom": 24.46, "magnetic_order": "none", "formation_energy_with_spin_orbit_eV_per_atom": -0.935, "band_gap_with_spin_orbit_eV": 0.0, "states_at_fermi_level_with_spin_orbit_per_eV_per_atom": 0.33, "dimensions_of_bonding": 3, "is_polar": false, "nearest_neighbours_Å": {"Rh–Sn": 2.66, "La–Rh": 2.73}, "neighbours": {"La": "5 Rh (2 at 2.73 to 2.78 and 3 at 3.41 to 3.78 Å, the nearest two 148° apart), 7 Sn at 3.51 to 3.64 Å and 3 La at 3.92 Å", "Rh": "3 Sn (2 at 2.66 and 1 at 2.80 Å), 4 La (1 at 2.73, 1 at 2.78 and 2 at 3.41 Å) and 2 Rh at 3.03 Å", "Sn": "3 Rh (2 at 2.66 and 1 at 2.80 Å), 1 Sn at 3.18 Å and 7 La at 3.51 to 3.64 Å [1 more Sn at 3.63 Å]"}, "lowest_mixture_of_other_formulas": [{"formula": "La3Rh2Sn2", "space_group": "Pbcm", "share_of_atoms": 0.583, "formation_energy_eV_per_atom": -0.928, "structure_is_by_analogy": true}, {"formula": "LaRh2Sn2", "space_group": "P4/nmm", "share_of_atoms": 0.417, "formation_energy_eV_per_atom": -0.813, "structure_is_from": "OQMD"}], "energy_above_that_mixture_meV_per_atom": -57}, "measured": ["Measured on LaSnRh (P-62m): Sommerfeld coefficient 3.72 mJ/(K² mol of atoms) (from the heat capacity, on a single crystal).", "Measured on LaRhSn (ZrNiAl type, P-62m): Sommerfeld coefficient 2.93 mJ/(K²·mol of atoms) (single crystal, fit over 2-15 K, specific heat).", "Measured on LaSnRh (P-62m): band gap 0 eV (a metal, no gap)."], "notes_on_the_results": {"notes": ["Another structure of this formula, one from the Materials Project in space group P-62m, is level with the crystal, and its volume is about 6% smaller.", "No lower state came from starting with parallel spins."]}, "run_times": {"relaxation_and_ground_state": ["The learned potential PET-MAD, first guess at the structure, which DFT may not use (6 atoms): 12 s on 4 vCPUs (Intel Xeon).", "r²SCAN single point, 4 runs (6 atoms): from 12 s (75 k-points, spin-polarised) to 21 s (240 k-points, spin-polarised, light settings) on 4 vCPUs (Intel Xeon), summing to 63 s.", "r²SCAN single point (6 atoms, 720 k-points): 8 s on 16 vCPUs (Intel Xeon).", "r²SCAN relaxation (6 atoms, 280 k-points, 7 steps): 16 s on 16 vCPUs (Intel Xeon).", "r²SCAN single point with band energies (6 atoms, 360 k-points, bands at 418 k-points): 11 s on 16 vCPUs (Intel Xeon).", "r²SCAN single point with density of states (6 atoms, 147 k-points, 1,176-point k-mesh for the density of states): 14 s on 16 vCPUs (Intel Xeon).", "r²SCAN+SOC single point with density of states (6 atoms, 147 k-points, 1,176-point k-mesh for the density of states): 35 s on 16 vCPUs (Intel Xeon).", "Together these used 27 vCPU-minutes."]}}